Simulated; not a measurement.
{"formula": "Mn2Co2Ir2GaAl", "space_group": "P-4m2", "property": "magnetic ground state among collinear orders", "method": {"name": "r²SCAN", "program": "dft", "known_error": "On metals of V to Ni other than oxides and halides in our tests, it told rightly whether a magnet has a net moment or is an antiferromagnet in 82 of 96, made strong magnets' net moments 14% too large on average, and gave moments to 13 of 22 that have no magnetic order. Its competing phases and elements may have used any of our builds. Put on one zero, their energies agreed within 0.13 meV per atom in nine of ten, but about one magnetic run in fifty ended in another state."}, "notes": ["The moments are spins alone, and a site's is that within a sphere whose radius is about 0.4 of its atom's shortest bond.", "A label such as Mn1 counts that element's sites, in the structure's order.", "The values with spin–orbit coupling rest on a further run, with no atom moved and the spins started along c. All the others leave it out.", "r²SCAN puts the magnetic metals Cr, Fe and Co too low in energy beside many of their compounds, so one that has been made can seem unstable, most of all where that element is among its competing phases.", "Plain r²SCAN's moments in the antiferromagnetic metals that we tested were about right where the measured ones are large, but 1 to 2 μB too high where those are about 2 μB or less. Plain r²SCAN also gives moments, small or large, to many metals that have no magnetic order."], "caution": "Some of these results are doubtful; see the notes after them.", "values": {"magnetic_order": "antiferromagnetic", "kind_of_order_is_decided_in_this_method": true, "net_moment_μB_per_formula_unit": 0.0, "site_moments_μB": {"Mn1": [3.61, -3.61], "Mn2": [3.51, -3.51], "Co": [1.49, -1.49], "Ir": [0.11, -0.11]}, "with_spin_orbit": {"sizes_of_spin_moments_μB": {"Mn": 3.55, "Co": 1.48}}, "without_it_on_the_same_k_points": {"sizes_of_spin_moments_μB": {"Mn": 3.56, "Co": 1.49}}, "list_of_orders": [{"order": "the ground state's order (spins opposed in 1/4 of the Co–Mn2 pairs at 2.55 Å, 1/4 of the Co–Mn1 pairs at 2.56 Å and 3/4 at 4.88 Å)", "energy_meV_per_magnetic_atom": -19.7}, {"order": "parallel spins", "energy_meV_per_magnetic_atom": 0}, {"order": "spins opposed in 1/4 of the Co–Mn2 pairs at 2.55 Å, 1/4 of the Co–Mn1 pairs at 2.56 Å and 7/12 at 4.88 Å", "energy_meV_per_magnetic_atom": 15.9}, {"order": "spins opposed in all of the Co–Mn2 pairs at 2.55 Å, none of the Co–Mn1 pairs at 2.56 Å and none at 4.88 Å", "energy_meV_per_magnetic_atom": 78}, {"order": "Co opposed to Mn (spins opposed in all of the Co–Mn2 pairs at 2.55 Å, all of the Co–Mn1 pairs at 2.56 Å and all at 4.88 Å)", "energy_meV_per_magnetic_atom": 286}]}, "structure": {"cell": {"a": 4.194, "c": 5.942}, "sites": [["Mn", "1a", 0, 0, 0], ["Mn", "1c", 0.5, 0.5, 0.5], ["Co", "2g", 0, 0.5, 0.2504], ["Ir", "2g", 0, 0.5, 0.7473], ["Ga", "1b", 0.5, 0.5, 0], ["Al", "1d", 0, 0, 0.5]], "relaxed_in": "r²SCAN", "starting_structure": "a calculated one from the Open Quantum Materials Database"}, "ground_state": {"method": "r²SCAN", "program": "dft", "energy_above_hull_meV_per_atom": 11}, "notes_on_the_results": {"notes": ["By their coarse meshes of k-points, the list's energies can be several meV off.", "Spins are opposed in 1/4 of the Co–Mn2 pairs at 2.57 Å and in 1/4 of the Co–Mn1 pairs at 2.57 Å.", "This is the lowest state found from 11 collinear starts. The list's distances and energies, per Mn or Co atom, are from rougher runs with fewer k-points, on the structure relaxed from parallel spins. With the two compared states relaxed and with the full k-points, this state lies 36 meV per Mn or Co atom below parallel spins. The list leaves out further states, from +38 up.", "In its magnetic order, a distortion strains the crystal by up to 0.4% and shifts atoms by up to 0.03 Å, which is averaged out in the structure that is given."]}}